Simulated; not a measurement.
{"formula": "CsAlSiO4", "space_group": "Pna2_1", "property": "Seebeck coefficient against doping and temperature", "of": {"carriers": "holes"}, "method": {"name": "Boltzmann equation at a constant relaxation time, on r²SCAN's bands with spin–orbit coupling", "program": "The DFT code and BoltzTraP2 26.3.1", "known_error": "In our only tests with gaps over 1 eV in r²SCAN, on three oxides and TiCoSb, whose gaps reach 2.2 eV, it fell short of all 14 measured coefficients, typically by a third. Our checks add no k-points between the lines that a note describes, so a value can occasionally be off by several times what they show, above all where many bands cross near an edge, as in a supercell."}, "notes": ["Each mass is that of one parabolic band with as many holes and the same conductivity or Seebeck coefficient.", "The values without an axis are for grains of all orientations side by side.", "While one sign of carrier conducts, the coefficient depends on how the relaxation time changes with energy, and not on its length. The second set of values has scattering in proportion to the density of states, which in doped crystals missed measurements by more, nearly always falling short, and sometimes had the wrong sign.", "Doping only moves the Fermi level in the static crystal's bands, which is crude at 10²¹ per cm³. Phonon drag and polarons are left out, and whether the crystal can be so doped or so heated isn't calculated.", "The remaining notes are on the crystal's structure and ground state.", "The gap in r²SCAN is typically 20 to 30% too narrow, by our tests."], "caution": "Some of these results are doubtful; see the notes after them.", "values": {"net_doping_per_cm3": [1e+18, 1e+19, 1e+20, 1e+21], "seebeck_coefficient_microvolt_per_K": {"300 K": [738, 540, 345, 164], "600 K": [807, 608, 410, 213], "900 K": [838, 640, 442, 243]}, "seebeck_coefficient_with_scattering_by_density_of_states_microvolt_per_K": {"300 K": [635, 437, 246, 108], "600 K": [758, 560, 364, 180], "900 K": [812, 614, 416, 223]}, "seebeck_coefficient_by_axis_microvolt_per_K": {"a": {"300 K": [793, 595, 395, 192], "600 K": [826, 628, 429, 227], "900 K": [843, 645, 446, 245]}, "b": {"300 K": [713, 515, 320, 140], "600 K": [779, 581, 382, 185], "900 K": [810, 612, 413, 214]}, "c": {"300 K": [720, 522, 329, 158], "600 K": [810, 612, 414, 221], "900 K": [856, 658, 460, 264]}}, "conductivity_over_relaxation_time_1e18_per_ohm_m_s": {"300 K": [0.0085, 0.084, 0.83, 7.5], "600 K": [0.0062, 0.062, 0.62, 5.8], "900 K": [0.005, 0.05, 0.5, 4.7]}, "conductivity_over_relaxation_time_by_axis_1e18_per_ohm_m_s": {"a": {"300 K": [0.0073, 0.073, 0.74, 8.1], "600 K": [0.0071, 0.071, 0.71, 7.0], "900 K": [0.006, 0.06, 0.6, 5.8]}, "b": {"300 K": [0.0096, 0.096, 0.93, 7.5], "600 K": [0.0057, 0.057, 0.57, 5.0], "900 K": [0.004, 0.04, 0.4, 3.6]}, "c": {"300 K": [0.0085, 0.084, 0.81, 6.8], "600 K": [0.0059, 0.059, 0.58, 5.4], "900 K": [0.0049, 0.049, 0.49, 4.7]}}, "fermi_level_below_the_valence_band_top_eV": {"300 K": [-0.15, -0.09, -0.03, 0.04], "600 K": [-0.37, -0.25, -0.13, 0.0], "900 K": [-0.6, -0.43, -0.25, -0.06]}, "conductivity_mass_in_electron_masses": {"300 K": [3.3, 3.3, 3.4, 3.8], "600 K": [4.5, 4.5, 4.5, 4.8], "900 K": [5.7, 5.7, 5.7, 6.0]}, "seebeck_mass_in_electron_masses": {"300 K": [6.7, 6.7, 6.8, 7.0], "600 K": [5.7, 5.7, 5.6, 5.4], "900 K": [4.8, 4.8, 4.8, 4.6]}, "highest_power_factor_over_relaxation_time_1e10_W_per_m_K2_s": {"300 K": 20, "600 K": 26, "900 K": 28}, "doping_at_that_power_factor_per_cm3": {"300 K": 1e+21, "600 K": 1e+21, "900 K": 1e+21}, "seebeck_coefficient_at_that_power_factor_microvolt_per_K": {"300 K": 164, "600 K": 213, "900 K": 243}, "gap_of_these_bands_eV": 5.38}, "structure": {"cell": {"a": 8.936, "b": 9.446, "c": 5.436}, "sites": [["Cs", "4a", -0.0007, 0.2017, 0], ["Al", "4a", 0.1834, 0.4158, 0.4912], ["Si", "4a", 0.1899, 0.5846, 0.991], ["O", "4a", 0.0098, 0.5883, 0.9908], ["O", "4a", 0.2476, 0.2438, 0.4552], ["O", "4a", 0.2517, 0.487, 0.766], ["O", "4a", 0.2519, 0.5192, 0.2484]], "relaxed_in": "r²SCAN", "starting_structure": "a calculated one from the Materials Project"}, "ground_state": {"method": "r²SCAN", "program": "dft", "energy_above_hull_meV_per_atom": 0, "magnetic_order": "none"}, "notes_on_the_results": {"notes": ["The bands have a gap of 5.38 eV, against a gap of 5.38 eV without spin–orbit coupling.", "Within 0.3 eV of their top, the valence bands have maxima at Γ (one valley), at the zone-boundary point k = (0.5, 0, 0) (one valley, 0.03 eV lower), at Γ (one valley, in one spin–orbit branch, 0.06 eV lower), at the zone-boundary point k = (0, 0, 0.5) (one valley, 0.06 eV lower) and further off at other points. Here k is in the reciprocal axes of the conventional cell. Valleys with a barrier of under 15 meV between them count as one. Where the coupling parts the spins, a valley that is named for a point may lie beside it. Where two bands cross, the interpolation can make the crossing look like a valley.", "The sums count the calculated bands' states within 1.2 eV of the band edges, with BoltzTraP2's limit on the Fermi function's argument (fd._FD_XMAX) set to 60. For the second set, our script finds the mean squared velocity at each energy in bins of 0.005 meV, on up to eight randomly shifted k-meshes.", "BoltzTraP2 interpolated the bands from 302 k-points that symmetry leaves distinct, and misses further points near the edges by about 1 meV. The crystal's lattice planes lie up to 9.4 Å apart, so each k-point near a band edge was put on a line of 12 across the zone, at right angles to those planes. As a check, the sums were repeated with lines of half as many, and with a Fourier series that is smoother from one line to the next, each time with other random shifts. That changes the given tables of Seebeck coefficients and conductivities by 2% or less, with a coefficient's size taken as at least 86 μV/K and at most 500.", "The highest power factor is sought among the dopings of 10¹⁷ to 10²¹ per cm³ that give the coefficient the carriers' own sign, and leave the Fermi level within 0.5 eV of the gap. At 300, 600 and 900 K it is still rising at one of those limits."]}, "run_times": {"this_property": ["r²SCAN+SOC single point with band energies, 3 runs (28 atoms, 24 k-points): from 29 s (bands at 24 k-points) to 94 s (bands at 85 k-points) on 16 vCPUs (Intel Xeon), summing to 3.2 min.", "r²SCAN+SOC single point with band energies (28 atoms, 24 k-points, bands at 198 k-points): 10 min on 16 vCPUs (Intel Xeon).", "BoltzTraP2, band interpolation and Boltzmann transport, 3 runs (28 atoms, 28 bands): from 22 s to 27 s (both of those: 302 irreducible k-points) on 4 vCPUs (Intel Xeon), summing to 74 s.", "BoltzTraP2, band interpolation and search for valleys (28 atoms, 28 bands, 110 irreducible k-points): 3 s on 4 vCPUs (AMD EPYC).", "Together these used 3.7 vCPU-hours."]}}